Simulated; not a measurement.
{"material": "perovskite CaTiO₃ with 4 Hf for Ti in 8 formula units, with its cations in a quasi-random order, stress-free", "wanted": "its permittivity, soft modes and gap, as a capacitor's dielectric", "series": ["perovskite ATiO₃ with 4 Hf for Ti in 8 formula units, with its cations in a quasi-random order, stress-free: A changes", "perovskite CaTiO₃ with 4 M for Ti in 8 formula units, with its cations in a quasi-random order, stress-free: M changes", "perovskite CaTiO₃ with n times 1 Hf for Ti, with its cations in a quasi-random order, stress-free: the share changes"], "method": "Plane-wave PAW DFT in VASP 6.6.1 (a patched build, r10), at 0 K and without spin, in a neutral periodic cell, Ca₈Ti₄Hf₄O₂₄. It has a cutoff of 600 eV, mostly the GW potentials, a correction for Pulay stress, and 8 k-points, moved a quarter of a step off Γ. Its cations' order is the one in that cell whose pair correlations are nearest to a random alloy's. The learned potential PET-MAD searched for distortions from 34 shaken starts, and PBEsol relaxed its lowest 3 minima and went on from the lowest. As the cell repeats, its added Hf atoms form an endless network of sites under 4 Å apart. Each functional relaxed the atoms and the lattice itself, and went on downhill wherever a vibration at Γ was unstable, alone or with a strain, whose stiffness was taken from the learned potential. So only distortions with this cell's period were tried. Force constants are by central differences: along all 117 directions in PBEsol, and along the soft and polar ones (19 in r²SCAN+rVV10 and 19 in the LDA) in the others, with PBEsol's between the rest. Optical permittivities and Born charges are by perturbation theory, which VASP doesn't have for meta-GGAs. So each permittivity that is labelled r²SCAN+rVV10 has that functional's structure and forces, but PBEsol's optical part and Born charges on that structure. For fields of 1 MV/cm, the atoms are relaxed at fixed strain under the field's forces on their zero-field Born charges, with the symmetry that the field leaves. Gaps are on a finer mesh through Γ. A hybrid's is for the r²SCAN+rVV10 structure, as PBEsol's gap there plus the hybrid's change from it on a coarse mesh. The dielectric-dependent hybrid is PBE0 with its share of exact exchange set to 1 over PBEsol's mean optical permittivity there.", "definitions": "Permittivities are relative and at fixed strain, for one domain with classical ions at 0 K, and have no part from moving walls, hopping defects or carriers. a, b and c are the conventional axes of the ideal perovskite structure, as this cell deforms them. Where it shears them, values along a, b and c are along the three perpendicular directions that lie nearest to them. A mean is a third of the trace. A numerical range is for every force constant being 0.1 eV/Å² stiffer or softer, and a permittivity is given as over a value where a direction that carries a dipole is too flat to resolve. The permittivity between two fields is the change in electric displacement over the change in field, each applied to the relaxed cell. An axis's soft mode is the lowest transverse vibration that gives at least a tenth of the ions' permittivity along it, or else the one that gives most. Where several give about a tenth, a slight change in the forces can change which that is. A negative frequency is an imaginary one. A polar distortion is one that allows a polarisation which the ions on their ideal sites wouldn't, and may be only a dopant's off-centring. Shifts are from the nearest ideal sites, less the anions' mean shift. Their polarisation has no part from the electrons, and includes that of the atoms that move around a dopant or vacancy, which isn't ferroelectricity. Space groups hold within 0.012 Å, and coordinations are Hoppe's effective ones. A cell's framework is the bonds of the cations on Ti's sites, up to 1.3 times each one's mean length. The cell counts as its phase while it keeps most of the ideal framework's bonds, gains few others, and keeps roughly its shape, so it may be tilted, distorted, or rebuilt around a dopant.", "known_errors": ["Against measurements, where the first method is judged by marks that were set beforehand. In these checks alone, a cell with any polar distortion counts as having a 1/ε of 0, since none of the measured crystals is ferroelectric.", "1/ε of titanates and KTaO₃ at room temperature, in r²SCAN+rVV10, PBEsol and the LDA: 5 values are off by a mean 46%, 61% and 32%, or with signs −43%, −61% and −12% (mark 20%). That misses. Scored again afterwards, with each polar cell's own permittivity: 5 values are off by a mean 36%, 42% and 32%, or with signs −33%, −41% and −12%.", "1/ε of rutile, titanates and BaZrO₃ under 50 K, in r²SCAN+rVV10, PBEsol and the LDA: 6 values are off by a mean 32%, 49% and 31%, or with signs −27%, −49% and −2.7% (mark 20%). That misses.", "1/ε between undoped oxides or their axes, in r²SCAN+rVV10, PBEsol and the LDA: 20 changes are off by 23%, 24% and 26% of their mean size (mark 50%); the sign is right in 20, 20 and 20 of 20 (mark 80%). That passes. Scored again afterwards, with each polar cell's own permittivity: 20 changes are off by 24%, 26% and 26% of their mean size; the sign is right in 20, 19 and 20 of 20.", "1/ε with doping or alloying, in rutile, perovskites and MgO, where Al in rutile has only a sign, in r²SCAN+rVV10, PBEsol and the LDA: 7 changes are off by 132%, 122% and 136% of their mean size (mark 50%); the sign is right in 8, 5 and 7 of 10 (mark 80%). That misses. Scored again afterwards, with each polar cell's own permittivity: 7 changes are off by 62%, 72% and 63% of their mean size; the sign is right in 8, 6 and 7 of 10.", "Whether a crystal, alloy or strained film is ferroelectric when cold, in r²SCAN+rVV10, PBEsol and the LDA: it's right in 17, 15 and 17 of 19 (mark 80%). That passes.", "SrTiO₃'s permittivity between ±1 MV/cm at room temperature, from a fit that is probably extrapolated, and which of two directions in rutile a field lowers more, in r²SCAN+rVV10, PBEsol and the LDA: 1 value is off by 39%, 54% and 17%, or with signs 39%, 54% and 17% (mark 30%); the sign is right in 1, 1 and 1 of 1 (mark 100%). That misses.", "Undoped oxides' soft modes at room temperature, in r²SCAN+rVV10, PBEsol and the LDA: 11 values are off by a mean 17%, 27% and 15%, or with signs −14%, −27% and −9% (mark 15%). That misses.", "Undoped oxides' lattice constants at room temperature, in r²SCAN+rVV10, PBEsol and the LDA: 12 values are off by a mean 0.2%, 0.3% and 1.2%, or with signs −0.2%, −0.3% and −1.2% (mark 0.5%). That passes.", "Undoped oxides' optical permittivity, which for the first method is PBEsol's on its structure, in r²SCAN+rVV10, PBEsol and the LDA: 7 values are off by a mean 15%, 16% and 15%, or with signs 15%, 16% and 15% (mark 10%). That misses.", "Undoped oxides' gaps, mostly optical ones, in HSE06, the dielectric-dependent hybrid, r²SCAN+rVV10, PBEsol and the LDA: 18 values are off by a mean 8%, 6%, 29%, 42% and 40%, or with signs −2.6%, 3.0%, −29%, −42% and −40% (mark 10%); 11 changes are off by 38%, 20%, 38%, 48% and 43% of their mean size (mark 50%); the sign is right in 10, 11, 10, 9 and 10 of 11 (mark 80%). That passes.", "Undoped CaTiO₃'s permittivity in r²SCAN+rVV10 is about 290 to 590 along its axes, against a measured 170 at room temperature (quoted by Železný and others).", "A ferroelectric cell's permittivity is that of one frozen domain. So a dopant or strain that makes it more polar can lower it here, and yet raise it at room temperature, by bringing the Curie point nearer. No such permittivity has a check against measurements.", "A finer k-mesh moved a soft mode's force constant by up to 0.1 eV/Å² in rutile, anatase and SrTiO₃, which is about 3% of a permittivity of 100, and 30% of one of 1,000. Equivalent axes can differ by as much. Four cases were repeated whole on finer meshes, which moved their gaps by under 1%.", "In the first 63 repeats in Quantum ESPRESSO, with other potentials, PBEsol's 1/ε differed by a median 3%. Soft crystals differed more: KTaO₃'s permittivity was about 330 here and 2,500 there, and BaO's 109 and 75.", "A doped cell is one arrangement, and not an average over them. So the arrangement, and the cell's shape, can decide the sign of a change, and of a trend with the share.", "The learned potential slightly favours polar forms. Of the first 135 cells that were searched again from another seed, two ended lower, by 1 and 4 meV per formula unit. "], "doubts": ["Some of these results are doubtful; see the notes after them."], "static_permittivity_along_a_b_c": {"r²SCAN+rVV10": [36.8, 49.7, 42.8], "PBEsol": [39.7, 57.5, 43.7], "LDA": [37.7, 55.4, 46.4]}, "mean_static_permittivity": {"r²SCAN+rVV10": 43.1, "PBEsol": 46.9, "LDA": 46.5}, "principal_static_permittivities": {"r²SCAN+rVV10": [35.3, 41.8, 52.2], "PBEsol": [37.8, 42.3, 60.7], "LDA": [36.3, 44.6, 58.6]}, "optical_permittivity_along_a_b_c": {"PBEsol on the r²SCAN+rVV10 structure": [5.09, 5.05, 5.1], "PBEsol": [5.08, 5.03, 5.08], "LDA": [5.16, 5.11, 5.17]}, "along b (the most polarisable axis in PBEsol)": {"static_permittivity's_numerical_range": {"r²SCAN+rVV10": [47.3, 52.8], "PBEsol": [53.5, 62.7], "LDA": [51.9, 60.0]}, "permittivity_between_fields_of_±1_MV_per_cm": {"r²SCAN+rVV10": 49.8, "PBEsol": 56.6, "LDA": 56.5}, "polarisation_gained_in_each_field_uC_per_cm2": {"r²SCAN+rVV10": [4.47, 4.16], "PBEsol": [5.02, 4.83], "LDA": [5.17, 4.66]}, "energy_stored_in_each_field_J_per_cm3": {"r²SCAN+rVV10": [2.26, 2.06], "PBEsol": [2.49, 2.38], "LDA": [2.64, 2.3]}}, "soft_mode_along_a_b_c_per_cm": {"r²SCAN+rVV10": [190, 156, 192], "PBEsol": [245, 80, 191], "LDA": [132, 80, 188]}, "its_share_of_the_ions'_permittivity": {"r²SCAN+rVV10": [0.09, 0.14, 0.22], "PBEsol": [0.07, 0.17, 0.1], "LDA": [0.07, 0.11, 0.12]}, "the_cell's_lowest_and_highest_optical_vibration_per_cm": {"PBEsol": [75, 815]}, "gap_eV": {"r²SCAN+rVV10": 3.36, "PBEsol": 2.98, "LDA": 2.86, "HSE06": 4.55, "dielectric-dependent hybrid": 4.8}, "dielectric-dependent_hybrid's_share_of_exact_exchange": 0.197, "space_group": {"r²SCAN+rVV10": "P1, with a polar distortion", "PBEsol": "P1, with a polar distortion", "LDA": "P1, with a polar distortion"}, "a_b_c_A": {"r²SCAN+rVV10": [3.911, 3.896, 3.899], "PBEsol": [3.908, 3.893, 3.896], "LDA": [3.87, 3.852, 3.858]}, "angles_deg": {"r²SCAN+rVV10": [90.2, 91.5, 89.7], "PBEsol": [90.2, 91.6, 89.7], "LDA": [90.2, 91.8, 89.7]}, "volume_per_formula_unit_A3": {"r²SCAN+rVV10": 59.38, "PBEsol": 59.25, "LDA": 57.48}, "mean_polar_shift_of_Ti_along_a_b_c_A": {"r²SCAN+rVV10": [0.059, -0.058, 0.041], "PBEsol": [0.062, -0.063, 0.045], "LDA": [0.053, -0.051, 0.035]}, "polarisation_of_the_ions'_shifts_by_formal_charges_uC_per_cm2": {"r²SCAN+rVV10": 7.4, "PBEsol": 8.0, "LDA": 6.7}, "mean_angle_at_the_anions_that_join_octahedra_deg": {"r²SCAN+rVV10": 149.4, "PBEsol": 148.9, "LDA": 148.3}, "what_explains_them_in_r²SCAN+rVV10": {"by_element": {"Ca": {"mean_bond_A": 2.447, "shortest_bond_A": 2.295, "coordination": 6.9, "largest_shift_A": 0.35, "mean_PBEsol_born_charge_along_a_b_c_e": [2.48, 2.4, 2.43]}, "Ti": {"mean_bond_A": 1.955, "shortest_bond_A": 1.849, "coordination": 5.5, "largest_shift_A": 0.14, "mean_PBEsol_born_charge_along_a_b_c_e": [5.9, 5.91, 5.98]}, "Hf": {"mean_bond_A": 2.063, "shortest_bond_A": 2.037, "coordination": 6.0, "largest_shift_A": 0.02, "mean_PBEsol_born_charge_along_a_b_c_e": [5.94, 5.91, 5.98]}, "O": {"largest_shift_A": 0.66, "mean_PBEsol_born_charge_along_a_b_c_e": [-2.8, -2.77, -2.8]}}, "framework's_bonds": {"ideal": 48, "lost": 0, "new": 0}, "valence_edge": {"over_the_mean_potential_at_the_oxygen_cores_eV": 121.68, "elements'_shares": {"O": 0.94}}, "conduction_edge": {"over_the_mean_potential_at_the_oxygen_cores_eV": 125.04, "elements'_shares": {"Ti": 0.84, "O": 0.08, "Hf": 0.05}}}, "changes": {"from": "perovskite CaTiO₃, stress-free", "1000 over the mean static permittivity": {"r²SCAN+rVV10": 21.2, "PBEsol": 21.1, "LDA": 16.3, "methods_agree_on_the_sign": "yes", "note": "In PBEsol this change is only an estimate, since a direction in the cell that it's compared with is too flat to resolve. With a force constant of 0.02 eV/Å² there, 1000 over that cell's permittivity is 0.2, but it could be from 0 to 0.9."}, "the permittivity between fields of ±1 MV/cm along the most polarisable axis": {"r²SCAN+rVV10": -141.2, "PBEsol": -151.4, "LDA": -92.5, "methods_agree_on_the_sign": "yes"}, "the gap, in eV": {"r²SCAN+rVV10": 0.52, "PBEsol": 0.55, "LDA": 0.44, "HSE06": 0.58, "dielectric-dependent hybrid": 0.94, "methods_agree_on_the_sign": "yes"}}, "r²SCAN+rVV10_structure": {"cell_A": [[7.821, 0.018, -0.106], [0.018, 7.791, -0.015], [-0.106, -0.015, 7.796]], "fractional_positions": {"Ca": "0.9746 0.0070 0.0200; 0.9908 0.0035 0.5320; 0.0386 0.4914 0.9823; 0.0247 0.4874 0.4733; 0.4768 0.0077 0.0307; 0.4648 0.0010 0.5219; 0.5100 0.4948 0.9714; 0.5254 0.4922 0.4763", "Ti": "0.2599 0.2451 0.2622; 0.2545 0.2402 0.7608; 0.2478 0.7377 0.7470; 0.7633 0.2536 0.2472", "Hf": "0.2487 0.7504 0.2487; 0.7487 0.2511 0.7498; 0.7502 0.7502 0.2501; 0.7511 0.7499 0.7503", "O": "0.2900 0.2911 0.9973; 0.9936 0.2965 0.2069; 0.2152 0.0089 0.1951; 0.2066 0.2101 0.4966; 0.0085 0.2069 0.7898; 0.3056 0.0077 0.7771; 0.3012 0.7092 0.9923; 0.9985 0.6995 0.1909; 0.2789 0.4913 0.2997; 0.2008 0.7943 0.5054; 0.0100 0.8031 0.7972; 0.1951 0.5044 0.7224; 0.7058 0.1979 0.0062; 0.4917 0.2038 0.2931; 0.8120 0.0090 0.2859; 0.7885 0.3039 0.4928; 0.4902 0.3003 0.7075; 0.7194 0.0013 0.6766; 0.6966 0.8121 0.9986; 0.4998 0.8011 0.3048; 0.6837 0.4918 0.2150; 0.8051 0.6883 0.5010; 0.4911 0.7042 0.6984; 0.7822 0.5003 0.8255"}}, "notes_on_the_results": {"doubts": ["In r²SCAN+rVV10, PBEsol and the LDA the cell is polar, so its permittivity may be a frozen ferroelectric's, and far from that at room temperature."]}, "run_times": ["a search with the learned potential PET-MAD, 3 runs (20 to 40 atoms): 56 to 224 s each on 16 vCPUs (AMD EPYC, Intel Xeon).", "PBEsol relaxation in VASP, 4 runs (40 atoms): 171 to 557 s each on 32 vCPUs (AMD EPYC, Intel Xeon).", "PBEsol forces on displaced atoms in VASP, 13 runs (40 atoms): 1,115 to 2,624 s each on 32 vCPUs (AMD EPYC, Intel Xeon).", "r²SCAN+rVV10 relaxation in VASP (40 atoms): 1,192 s on 32 vCPUs (AMD EPYC).", "PBEsol permittivity and Born charges by perturbation theory in VASP, 2 runs (40 atoms): 1,599 to 2,503 s each on 32 vCPUs (AMD EPYC, Intel Xeon).", "r²SCAN+rVV10 forces on displaced atoms in VASP, 9 runs (40 atoms): 668 to 1,268 s each on 32 vCPUs (AMD EPYC, Intel Xeon).", "r²SCAN+rVV10 relaxation under constant forces in VASP, 2 runs (40 atoms): 1,416 to 1,821 s each on 32 vCPUs (AMD EPYC).", "r²SCAN+rVV10 levels on a fine mesh in VASP (40 atoms): 925 s on 32 vCPUs (AMD EPYC).", "PBEsol relaxation under constant forces in VASP, 2 runs (40 atoms): 408 to 412 s each on 32 vCPUs (AMD EPYC).", "PBEsol levels on a fine mesh in VASP, 2 runs (40 atoms): 336 to 551 s each on 32 vCPUs (AMD EPYC, Intel Xeon).", "LDA relaxation in VASP (40 atoms): 511 s on 32 vCPUs (AMD EPYC).", "LDA forces on displaced atoms in VASP, 4 runs (40 atoms): 530 to 1,440 s each on 32 vCPUs (AMD EPYC).", "LDA permittivity and Born charges by perturbation theory in VASP (40 atoms): 1,523 s on 32 vCPUs (AMD EPYC).", "LDA relaxation under constant forces in VASP, 2 runs (40 atoms): 229 to 274 s each on 32 vCPUs (Intel Xeon).", "LDA levels on a fine mesh in VASP (40 atoms): 477 s on 32 vCPUs (AMD EPYC).", "HSE06 single point in VASP, 3 runs (20 to 40 atoms): 391 to 1,469 s each on 32 vCPUs (AMD EPYC).", "dielectric-dependent hybrid single point in VASP (40 atoms): 2,013 s on 32 vCPUs (AMD EPYC).", "PBEsol relaxation in VASP, 4 runs (20 atoms): 103 to 194 s each on 16 vCPUs (AMD EPYC, Intel Xeon).", "PBEsol forces on displaced atoms in VASP, 4 runs (20 atoms): 459 to 638 s each on 16 vCPUs (AMD EPYC, Intel Xeon).", "r²SCAN+rVV10 relaxation in VASP, 2 runs (20 atoms): 630 to 703 s each on 16 vCPUs (AMD EPYC).", "PBEsol permittivity and Born charges by perturbation theory in VASP, 2 runs (20 atoms): 519 to 872 s each on 16 vCPUs (AMD EPYC).", "r²SCAN+rVV10 forces on displaced atoms in VASP, 5 runs (20 atoms): 498 to 1,066 s each on 16 vCPUs (AMD EPYC, Intel Xeon).", "LDA relaxation in VASP, 2 runs (20 atoms): 141 to 231 s each on 16 vCPUs (AMD EPYC).", "LDA forces on displaced atoms in VASP, 4 runs (20 atoms): 151 to 623 s each on 16 vCPUs (AMD EPYC).", "PBEsol levels on a fine mesh in VASP, 2 runs (20 atoms): 107 to 204 s each on 16 vCPUs (AMD EPYC, Intel Xeon)."]}